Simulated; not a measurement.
{"formula": "CsNbB2O6", "space_group": "Pmn2_1", "property": "point defect", "of": {"defect": "Ti on Nb's site"}, "method": {"name": "HSE06 supercell at one k-point, with the atoms held where r²SCAN left them after a search in PBEsol, and corrected for its size", "program": "VASP 6.6.1, with our DFT code for the band gap and the permittivities, and pydefect 0.10.1 for the correction"}, "notes": ["Charges from +3 to −1 were calculated, in a supercell of 80 atoms whose images lie 11.0 Å apart. There, at one mean-value k-point, away from Γ, VASP relaxed 18 defect structures with PBEsol, and then, with r²SCAN, the best at each charge that the defect held. A relaxation stops, often at its first step in the second functional, once it is predicted to gain under 4 meV more in the first or 8 meV in the second, and that gain is counted. One that runs out of steps may have up to 50 meV left. The size correction (after Kumagai and Oba) uses a static permittivity of 8.4 to 10.6 by axis.", "VASP then ran HSE06 on four of the defect's structures and on the perfect cell, with the atoms held. Those are the states that were stable in r²SCAN or might become so, with any other spin that lay lowest in PBEsol but that neither of the two could hold, and the hybrid hasn't tested any other charge. The valence-band top is the perfect cell's highest level, moved by r²SCAN's step from its k-point to the true top, and the gap of 4.8 eV is HSE06's by our DFT code.", "Where Ti has a partly filled d or f shell, its levels are less sure, since its structures and spins come from semilocal functionals, and a hybrid too can misplace such a shell.", "This Ti has no valence electron left to give once the defect's charge is −1, so at +1 the further holes are on the host's atoms. Only the nearest neighbours are listed, so longer bonds may be left out.", "The remaining notes are on the crystal's structure and ground state.", "In a wide-gap oxide of Ti, V, Nb, Ta, Mo or W, the gap in r²SCAN is typically 0 to 15% below the measured edge of absorption, by our tests."], "caution": "Some of these results are doubtful; see the notes after them.", "structure": {"cell": {"a": 7.579, "b": 3.996, "c": 9.766}, "sites": [["Cs", "2a", 0, 0.0305, 0], ["Nb", "2a", 0, 0.3859, 0.3897], ["B", "4b", 0.1632, 0.5111, 0.678], ["O", "2a", 0, 0.5346, 0.7439], ["O", "2a", 0, 0.937, 0.3889], ["O", "4b", 0.1765, 0.4408, 0.5429], ["O", "4b", 0.191, 0.4346, 0.2551]], "relaxed_in": "r²SCAN", "starting_structure": "a measured one from the Crystallography Open Database"}, "values": {"host_band_gap_eV": 4.82, "stable_charges": [2, 1, -1], "further_charges_may_be_stable": true, "transition_levels": [{"charges": "+2/+1", "above_valence_band_eV": 0.71, "below_conduction_band_eV": 4.11}, {"charges": "+1/-1", "above_valence_band_eV": 1.54, "below_conduction_band_eV": 3.27}]}, "ground_state": {"method": "r²SCAN", "program": "our DFT code", "energy_above_hull_meV_per_atom": 0, "magnetic_order": "none"}, "notes_on_the_results": {"notes": ["As the Fermi level rises through the gap, the defect's charge goes from +2 to +1, then −1. (+2/+1) lies 0.71 eV above the valence-band top and 4.11 eV below the conduction-band bottom. (+1/−1) lies 1.54 eV above the valence-band top and 3.27 eV below the conduction-band bottom. It takes more than one electron at once, but there the charge 0 lies 0.07 eV higher, so near that a negative U isn't shown.", "Counting from the valence-band top, the study from r²SCAN's energies, in the same gap, has (+2/+1) at 0.76 eV; (+1/0) at 1.43 eV; (0/−1) at 1.48 eV.", "At a charge of −1, it has 5 O at 1.77 to 2.00 Å, where Nb had 5 O at 1.79 to 2.02 Å. At a charge of +1, it has 5 O at 1.85 to 1.97 Å, where Nb had 5 O at 1.79 to 2.02 Å (of which 1 O is now 2.30 Å away), and lies 0.4 Å off the site, and one O atom has moved 1.5 Å off its site, and two O have formed a bond of 1.47 Å. At a charge of +2, with one unpaired electron and 61% of the atoms' spin on one O, it has 4 O at 1.77 to 1.97 Å, where Nb had 5 O at 1.79 to 2.02 Å (of which 2 O are now 2.21 to 2.30 Å away), and lies 0.6 Å off the site, and one O atom has moved 1.6 Å off its site, and two O have formed a bond of 1.36 Å.", "At a charge of +2, HSE06 leaves a force of 1.2 eV/Å, net of any in the perfect cell, on an atom, so that state might gain up to some tenths of an eV by relaxing.", "In the study in r²SCAN, the last hole at a charge of +2 is bound hardly more deeply, if at all, than one that traps itself in the perfect crystal, which gains 0.85 eV with its self-interaction avoided. So it may belong or pass to the host, and that charge may not be stable. In such a compound of Nb, HSE06's gap may be too wide as well as too narrow, and the levels' depths err with it."], "on_the_method": {"known_error": "Only two deep acceptors' levels were checked, which were 0.06 and 0.13 eV deeper than measured."}}, "run_times": {"this_property": ["Our DFT code, r²SCAN single point (20 atoms, 36 k-points): 16 s on 4 vCPUs (Intel Xeon).", "Our DFT code, HSE06 single point with band energies (20 atoms, 20 k-points, bands at 4 k-points): 45 s on 16 vCPUs (AMD EPYC).", "Our DFT code, r²SCAN single point with band energies (20 atoms, 72 k-points, bands at 4 k-points): 23 s on 4 vCPUs (AMD EPYC).", "Our DFT code, r²SCAN DFPT Γ-point phonons, permittivity and Born charges with their ground state (20 atoms, 36 k-points, further k-points of its own for the field's response): 57 s on 16 vCPUs (AMD EPYC).", "pydefect, finite-size charge corrections, 22 runs: 2 to 5 s each on 4 vCPUs, summing to 55 s.", "Its runs, timed or not, include those on the perfect crystal, and the semilocal search for the defect's structures."]}}